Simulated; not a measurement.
{"formula": "Cs2MnP4O12", "space_group": "P2_1/c", "property": "magnetic ground state among collinear orders", "method": {"name": "r²SCAN+U (U = 1.7 eV on Mn)", "program": "dft", "known_error": "On oxides and halides with a U in our tests, it told rightly whether a magnet has a net moment or is an antiferromagnet in 158 of 184, missed measured ordered moments by 0.3 μB on average, and gave an order to 10 of 11 that really have none. Its competing phases and elements may have used any of our builds. Put on one zero, their energies agreed within 0.13 meV per atom in nine of ten, but about one magnetic run in fifty ended in another state."}, "notes": ["The moments are spins alone, and a site's is that within a sphere whose radius is about 0.4 of its atom's shortest bond.", "In our tests on oxides of divalent Mn or Ni, the gap in r²SCAN with a U was mostly too narrow, by up to 1.8 eV."], "caution": "Some of these results are doubtful; see the notes after them.", "structure": {"cell": {"a": 7.996, "b": 13.307, "c": 12.618, "beta": 116.21}, "sites": [["Cs", "4e", 0.0606, 0.1216, 0.1353], ["Cs", "4e", 0.429, 0.1254, 0.8431], ["Mn", "4e", 0.2465, 0.1448, 0.4865], ["P", "4e", 0.0831, 0.5922, 0.9132], ["P", "4e", 0.1088, 0.6876, 0.7034], ["P", "4e", 0.4273, 0.6738, 0.331], ["P", "4e", 0.4466, 0.574, 0.1215], ["O", "4e", 0.0596, 0.2461, 0.3466], ["O", "4e", 0.0867, 0.0155, 0.3828], ["O", "4e", 0.0931, 0.1366, 0.5938], ["O", "4e", 0.1149, 0.5977, 0.6364], ["O", "4e", 0.1536, 0.6619, 0.8378], ["O", "4e", 0.2413, 0.6171, 0.0427], ["O", "4e", 0.2932, 0.7482, 0.229], ["O", "4e", 0.3339, 0.6231, 0.3946], ["O", "4e", 0.392, 0.2274, 0.1004], ["O", "4e", 0.4147, 0.1429, 0.3899], ["O", "4e", 0.4525, 0.0362, 0.6046], ["O", "4e", 0.4623, 0.5885, 0.2519]], "relaxed_in": "r²SCAN+U (U = 1.7 eV on Mn)", "starting_structure": "a measured one from the Crystallography Open Database"}, "values": {"magnetic_order": "antiferromagnetic", "kind_of_order_is_decided_in_this_method": true, "net_moment_μB_per_formula_unit": 0.0, "site_moments_μB": {"Mn": [4.32, -4.32]}, "list_of_orders": [{"order": "the ground state's order (spins opposed in all of the Mn–Mn pairs at 5.49 Å, all at 5.63 Å and none at 6.90 Å)", "energy_meV_per_magnetic_atom": -1.0}, {"order": "spins opposed in all of the Mn–Mn pairs at 5.49 Å, all at 5.63 Å and half at 6.90 Å", "energy_meV_per_magnetic_atom": -1.0}, {"order": "spins opposed in all of the Mn–Mn pairs at 5.49 Å, all at 5.63 Å and all at 6.90 Å", "energy_meV_per_magnetic_atom": -1.0}, {"order": "spins opposed in none of the Mn–Mn pairs at 5.49 Å, all at 5.63 Å and all at 6.90 Å", "energy_meV_per_magnetic_atom": -0.8}, {"order": "parallel spins", "energy_meV_per_magnetic_atom": 0}]}, "ground_state": {"method": "r²SCAN+U", "program": "dft", "energy_above_hull_meV_per_atom": 0}, "notes_on_the_results": {"notes": ["By their coarse meshes of k-points, the list's energies can be several meV off.", "Spins are opposed in all of the Mn–Mn pairs at 5.49 Å and in all at 5.63 Å. The spins form alternating (100) layers, 3.6 Å apart.", "This is the lowest state found from 13 collinear starts. The list's distances and energies, per Mn, are from rougher runs with fewer k-points, on the structure relaxed from parallel spins. With the full k-points, and relaxed only where that promised a gain, this state lies 1.0 meV per Mn below parallel spins. Relaxing this order promised next to no gain, so its structure is the one to which the parallel start relaxed. The list leaves out further states, from −0.8 up."]}}